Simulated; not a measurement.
{"formula": "La2RhSi", "space_group": "R3m", "property": "electric field gradients and quadrupole couplings", "method": {"name": "r²SCAN+rVV10", "program": "dft", "known_error": "In our tests on 74 crystals, none a known magnet or with a U, 83 quadrupole couplings lay typically 10% from the measured ones, but small ones can be far off, and in four salts with nearly degenerate d orbitals Fe's Mössbauer splittings were mostly 1.6 to 3 times too large."}, "notes": ["The remaining notes are on the crystal's structure and ground state.", "r²SCAN+rVV10 can give a metal moments that are too large, or that the real one lacks, and can choose the wrong order."], "caution": "Some of these results are doubtful; see the notes after them.", "values": {"sites": null}, "structure": {"cell": {"a": 4.254, "c": 22.265}, "sites": [["La", "3a", 0, 0, 0], ["La", "3a", 0, 0, 0.1678], ["Rh", "3a", 0, 0, 0.4114], ["Si", "3a", 0, 0, 0.7546]], "relaxed_in": "r²SCAN+rVV10", "starting_structure": "a calculated one from the Alexandria database"}, "ground_state": {"method": "r²SCAN+rVV10", "program": "dft", "energy_above_hull_meV_per_atom": 88, "magnetic_order": "ferromagnetic", "kind_of_order_is_decided_in_this_method": false}, "notes_on_the_results": {"notes": ["The run for the nuclei lost most of the crystal's weak moments, so its values aren't those of the magnetic state.", "The gradients are for atoms at rest. Vzz is the tensor's principal value of largest size, in 10²¹ V/m², and η its asymmetry. C_Q is the size of eQVzz/h, for ¹³⁹La, which has spin 7/2 and Q = +206 mb (Stone, IAEA, INDC(NDS)-0833, 2021). A site's number counts its element's sites in the structure's order. None is given as a value, since a gradient at La didn't settle.", "The gradient at La1 didn't settle, since its Vzz of about −4.41 changes by 2.56 on a coarser mesh of k-points.", "The gradient at La2 didn't settle, since its Vzz of about +2.09 changes by 2.38 on a coarser mesh of k-points.", "Vzz at other sites: Rh +18.3 to +19.3, Si +0.70 to +0.99. Vzz at Si is unsure, since it changes much with the k-points.", "At another element's site that isn't called unsure, a coarser mesh of k-points may change the gradient by up to a quarter, or by 0.04 × 10²¹ V/m² where it is small.", "The remaining notes are on the crystal's structure and ground state.", "Another structure of this formula, one from Alexandria in space group Amm2, lies 39 meV per atom below the crystal.", "The magnetic order is undecided, since a rougher run with opposed spins, which are slight within the atomic spheres, ended near or below parallel spins and wasn't followed up.", "A distortion to a lower symmetry shifts atoms by up to 0.04 Å, which is averaged out in the structure that is given."]}, "run_times": {"this_property": ["r²SCAN+rVV10 single point with electric field gradients, 2 runs (8 atoms, spin-polarised): 21 min (840 k-points) and 25 min (1,728 k-points) on 16 vCPUs (Intel Xeon)."]}}